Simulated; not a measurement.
{"material": "Hf0.5Zr0.5O2 with N on 3.12% of the anion sites and compensating vacancies on 1.56% of the O sites, as a (111) film at +2% biaxial strain", "series": ["Hf0.5Zr0.5O2 with 2 N on anion sites and 1 anion vacancy, in a cell of 32 formula units, as a (111) film: the strain changes", "Fluorite oxides with 2 N on anion sites and 1 anion vacancy, in a cell of 32 formula units, as a (111) film at +2% strain: the host changes"], "method": "Plane-wave PAW DFT in our DFT code, with static nuclei, in a neutral periodic cell of 32 formula units, Hf16Zr16O61N2. Structures were searched with the learned potential PET-MAD, which also proposed the steps, and relaxed on r²SCAN+rVV10's forces at the k-point (¼, ¼, ¼). Values in r²SCAN, PBEsol and LDA are each relaxed again in that functional, on its own lattice, and HSE06's are single points on the r²SCAN+rVV10 structures. Energies, gaps and charges are taken on four k-points that include Γ, after a search for lower electronic states, which also tries spin in the main method, and in the others if the gap is narrow. A gap is between the last filled and the first empty level there, a defect's included. The smooth cutoff is centred at 570 eV, or 510 eV in HSE06. The film is a bulk cell with no surfaces, whose plane is held at this strain from the same composition's stress-free polar phase (positive is tensile). It can stretch and shear out of that plane. The polar phase's long axis is a, its polar and spacer layers alternate along b, and its polar axis is c. Space groups are those of the pure oxides. The starting state was tested for a plateau by relaxing its atoms further, towards 0.001 eV/Å, and then its cell if they moved, and any fall of over 0.5 meV per formula unit was kept. The reversed states and any minimum on a route weren't tested so. The cations are in one fixed quasi-random arrangement. Coordinations are Hoppe's effective ones, with their weighted bond lengths. The dopants' and vacancies' sites aren't searched again in the reversed state, so it can differ in energy. Uniform reversal is a climbing elastic band on which the rows of anions along c are held in step, as is the ions' net shift along a and b. The atoms are otherwise free. A barrier is its top over the starting state. That top wasn't tested for a second unstable direction, so a lower way may lie beside it. The polarisation is half the charge that a reversal moves along c, by Berry phases. Those phases, and the images' and the reversed state's energies, are at (¼, ¼, ¼). The steepest slope is the field along c at which the band's own path would run downhill throughout. Nothing is relaxed in a field, so it only estimates the intrinsic coercive field. Real films switch by nuclei and moving walls, at lower fields. The free path holds no atoms, and its barrier depends on the cell's size. It was searched with PET-MAD, on which its way between the saddles rests. The other methods have only the saddle that is highest in the main one.", "known_errors": ["The checks against measurements give mean differences, for r²SCAN+rVV10 unless another method is named. Our marks were set beforehand. A value's is in brackets, and changes between compositions or stresses have to be within 50% of their size, with 80% going the right way.", "The polarisation by the tetragonal route, against spontaneous ones inferred from Y-doped HfO2 films: 12% off on 3 values (mark 20%). This met our marks.", "That polarisation, against √3 times the remanent one of (111) HfO2 films with Ce, Y or Zr: 2.1 times as large on 5 values (mark 20%); the changes are 46% off; 2 of 2 go the right way. This missed our marks. A remanent value counts only the part of a film that is polar and switches.", "The steepest slope of a uniform reversal's energy against its polarisation, on the route where it's least, against the coercive fields along c of (111) HfO2 films with Ce, Y or Zr: 7.7 times as large on 5 values (mark 50%). This missed our marks. Films switch by nuclei and moving walls.", "Barriers have no measured values. Other dopants weren't checked, nor the effects of vacancies or strain.", "VASP's r²SCAN+rVV10 differs by 4% on 22 barriers (of 74 meV per formula unit on average).", "In undoped crystals, on 24 barriers (of 106 meV per formula unit on average), the differences from the RPA are 5% for r²SCAN+rVV10, 7% for r²SCAN, 5% for PBEsol, 9% for LDA and 12% for HSE06.", "The free path is searched twice, the second time harder, and the lower sound one is kept. ", "Our DFT code warns that the Berry phases' mesh is coarse, but 2×2×4 k-points changed 15 polarisations by 0.3% at most.", "Another quasi-random arrangement of the dopants changed 48 uniform barriers by 11% on average, and 37 meV per formula unit at most."], "starting_state": {"r²SCAN+rVV10": {"a_b_c_A": [5.302, 5.085, 5.11], "angles_deg": [91.5, 91.4, 91.2], "volume_per_cation_site_A3": 34.41, "by_element": {"Hf": {"coordination": 6.6, "bond_A": 2.145, "bader_charge_e": 2.72}, "Zr": {"coordination": 6.5, "bond_A": 2.152, "bader_charge_e": 2.67}, "O": {"coordination": 3.4, "bond_A": 2.149, "bader_charge_e": -1.36}, "N": {"coordination": 3.8, "bond_A": 2.138, "bader_charge_e": -1.71}}, "mean_anion_shifts_from_fluorite_A": {"tetragonal_along_a": 0.349, "polar_along_c": 0.254, "antipolar_along_c": 0.254}, "mean_stress_in_the_plane_GPa": 6.9}, "gap_eV": {"r²SCAN+rVV10": 3.67, "HSE06": 4.64}}, "uniform_reversal": {"by the tetragonal structure": {"motion": "The threefold oxygens go back through their fluorite sites, and the same layers end polar.", "barrier_meV_per_formula_unit": {"r²SCAN+rVV10": 38.3, "r²SCAN": 35.8, "PBEsol": 36.5, "LDA": 36.0, "HSE06": 37.1}, "polarisation_uC_per_cm2": {"r²SCAN+rVV10": 44.2, "r²SCAN": 42.2, "PBEsol": 45.2, "LDA": 47.3}, "steepest_slope_as_a_field_there_and_back_MV_per_cm": {"r²SCAN+rVV10": [9.8, 6.8], "r²SCAN": [8.7, 6.4], "PBEsol": [9.8, 6.5], "LDA": [10.9, 6.7]}, "reversed_state's_energy_meV_per_formula_unit": {"r²SCAN+rVV10": -3.8, "r²SCAN": -4.8, "PBEsol": -4.3, "LDA": -3.6}, "r²SCAN+rVV10": {"band": "It began as a straight one by the undistorted tetragonal structure, since a band by way of the relaxed tetragonal minimum was higher.", "polarisation_normal_to_the_film_uC_per_cm2": 25.2, "anions'_mean_travel_against_the_cations_A": 0.495, "effective_charge_of_an_anion_over_that_travel_e": -1.95, "images": {"charge_switched_uC_per_cm2": [0.0, 6.0, 12.7, 21.0, 30.8, 39.5, 48.1, 54.0, 61.0, 68.5, 75.9, 82.6, 88.4], "energy_meV_per_formula_unit": [0.0, 5.8, 19.2, 33.4, 38.3, 35.3, 29.5, 26.6, 24.5, 19.0, 10.2, 0.6, -3.8], "largest_force_left_eV_per_A": 0.05}}, "top": {"r²SCAN+rVV10": {"a_b_c_A": [5.244, 5.115, 5.101], "angles_deg": [91.2, 92.1, 91.5], "volume_per_cation_site_A3": 34.15, "by_element": {"Hf": {"coordination": 6.3, "bond_A": 2.132, "bader_charge_e": 2.73}, "Zr": {"coordination": 6.1, "bond_A": 2.138, "bader_charge_e": 2.67}, "O": {"coordination": 3.2, "bond_A": 2.137, "bader_charge_e": -1.36}, "N": {"coordination": 3.7, "bond_A": 2.13, "bader_charge_e": -1.73}}, "mean_anion_shifts_from_fluorite_A": {"tetragonal_along_a": 0.3, "polar_along_c": 0.078, "antipolar_along_c": 0.094}, "mean_stress_in_the_plane_GPa": 3.9}, "gap_eV": {"r²SCAN+rVV10": 3.83, "HSE06": 4.79}}}, "with the layers changing roles": {"motion": "The spacer layers turn polar as the polar ones turn into spacers. Halfway is the Pbcn structure, or the tetragonal one where the antipolar shift vanishes.", "barrier_meV_per_formula_unit": {"r²SCAN+rVV10": 43.6, "r²SCAN": 39.7, "PBEsol": 42.2, "LDA": 45.1, "HSE06": 40.7}, "polarisation_uC_per_cm2": {"r²SCAN+rVV10": 45.0, "r²SCAN": 42.5, "PBEsol": 45.5, "LDA": 48.4}, "steepest_slope_as_a_field_there_and_back_MV_per_cm": {"r²SCAN+rVV10": [8.8, 5.6], "r²SCAN": [8.1, 4.8], "PBEsol": [8.6, 5.0], "LDA": [9.3, 5.2]}, "reversed_state's_energy_meV_per_formula_unit": {"r²SCAN+rVV10": 26.7, "r²SCAN": 24.6, "PBEsol": 27.8, "LDA": 30.9}, "antipolar_shift_near_halfway_A": {"r²SCAN+rVV10": 0.03, "r²SCAN": 0.04, "PBEsol": 0.03, "LDA": 0.03}, "r²SCAN+rVV10": {"polarisation_normal_to_the_film_uC_per_cm2": 25.6, "anions'_mean_travel_against_the_cations_A": 0.498, "effective_charge_of_an_anion_over_that_travel_e": -1.97, "images": {"charge_switched_uC_per_cm2": [0.0, 5.7, 11.9, 18.6, 25.3, 31.2, 39.1, 45.6, 52.9, 59.0, 68.0, 71.6, 78.0, 84.1, 89.9], "energy_meV_per_formula_unit": [0.0, 5.2, 16.5, 27.9, 35.2, 37.0, 33.5, 28.5, 30.0, 37.8, 43.5, 42.8, 37.8, 30.6, 26.7], "largest_force_left_eV_per_A": 0.07}}, "top": {"r²SCAN+rVV10": {"a_b_c_A": [5.254, 5.115, 5.102], "angles_deg": [91.2, 92.0, 91.4], "volume_per_cation_site_A3": 34.23, "by_element": {"Hf": {"coordination": 6.2, "bond_A": 2.125, "bader_charge_e": 2.72}, "Zr": {"coordination": 6.1, "bond_A": 2.132, "bader_charge_e": 2.67}, "O": {"coordination": 3.2, "bond_A": 2.133, "bader_charge_e": -1.36}, "N": {"coordination": 3.2, "bond_A": 2.079, "bader_charge_e": -1.71}}, "mean_anion_shifts_from_fluorite_A": {"tetragonal_along_a": 0.32, "polar_along_c": -0.118, "antipolar_along_c": 0.126}, "mean_stress_in_the_plane_GPa": 3.1}, "gap_eV": {"r²SCAN+rVV10": 3.5, "HSE06": 4.42}}}, "across the cation planes": {"motion": "The threefold oxygens go on through a plane of cations, by the Pbcm structure. That moves charge the opposite way to the other two routes.", "barrier_meV_per_formula_unit": {"r²SCAN+rVV10": 177.1, "r²SCAN": 186.2, "PBEsol": 175.6, "LDA": 178.4, "HSE06": 204.2}, "polarisation_uC_per_cm2": {"r²SCAN+rVV10": 70.6, "r²SCAN": 71.9, "PBEsol": 70.1, "LDA": 69.8}, "steepest_slope_as_a_field_there_and_back_MV_per_cm": {"r²SCAN+rVV10": [17.7, 16.9], "r²SCAN": [18.1, 17.3], "PBEsol": [18.1, 17.1], "LDA": [19.9, 18.4]}, "reversed_state's_energy_meV_per_formula_unit": {"r²SCAN+rVV10": 11.8, "r²SCAN": 11.8, "PBEsol": 11.2, "LDA": 10.7}, "r²SCAN+rVV10": {"polarisation_normal_to_the_film_uC_per_cm2": 40.2, "anions'_mean_travel_against_the_cations_A": 0.758, "effective_charge_of_an_anion_over_that_travel_e": -2.03, "images": {"charge_switched_uC_per_cm2": [0.0, 8.5, 20.3, 35.4, 52.7, 71.6, 90.3, 107.4, 122.1, 133.4, 141.2], "energy_meV_per_formula_unit": [0.0, 10.3, 46.3, 103.5, 156.0, 176.7, 156.0, 104.2, 51.4, 20.2, 11.8], "largest_force_left_eV_per_A": 0.08}}, "top": {"r²SCAN+rVV10": {"a_b_c_A": [5.326, 5.032, 5.07], "angles_deg": [92.6, 91.5, 91.5], "volume_per_cation_site_A3": 33.91, "by_element": {"Hf": {"coordination": 6.0, "bond_A": 2.122, "bader_charge_e": 2.7}, "Zr": {"coordination": 6.0, "bond_A": 2.136, "bader_charge_e": 2.66}, "O": {"coordination": 3.0, "bond_A": 2.118, "bader_charge_e": -1.35}, "N": {"coordination": 3.9, "bond_A": 2.12, "bader_charge_e": -1.69}}, "mean_anion_shifts_from_fluorite_A": {"tetragonal_along_a": 0.348, "polar_along_c": 0.634, "antipolar_along_c": 0.637}, "mean_stress_in_the_plane_GPa": 7.6}, "gap_eV": {"r²SCAN+rVV10": 3.11, "HSE06": 4.1}}}}, "easiest_uniform_route": {"r²SCAN+rVV10": "by the tetragonal structure", "r²SCAN": "by the tetragonal structure", "PBEsol": "by the tetragonal structure", "LDA": "by the tetragonal structure", "HSE06": "by the tetragonal structure"}, "lowest_free_path_found": {"search": "PET-MAD relaxed 14 paths, towards 3 reversed states. The one that was kept, by its r²SCAN+rVV10 top, began as the route by the tetragonal structure, taken as a moving front. It has 2 high summits in PET-MAD, of which r²SCAN+rVV10 refined 1.", "barrier_meV_per_formula_unit": {"r²SCAN+rVV10": 32.3, "r²SCAN": 29.5, "PBEsol": 29.8, "LDA": 31.4, "HSE06": 28.3}, "r²SCAN+rVV10": {"barrier_eV_per_cell": 1.03, "barrier_over_the_lowest_uniform_one": 0.84, "rows_of_oxygen_at_the_top": {"under a fifth of the way": 3, "on their way": 5, "over four fifths of the way": 0}}, "top": {"r²SCAN+rVV10": {"a_b_c_A": [5.251, 5.095, 5.121], "angles_deg": [91.2, 91.8, 91.7], "volume_per_cation_site_A3": 34.21, "by_element": {"Hf": {"coordination": 6.5, "bond_A": 2.135, "bader_charge_e": 2.73}, "Zr": {"coordination": 6.2, "bond_A": 2.135, "bader_charge_e": 2.67}, "O": {"coordination": 3.3, "bond_A": 2.137, "bader_charge_e": -1.36}, "N": {"coordination": 3.7, "bond_A": 2.131, "bader_charge_e": -1.72}}, "mean_anion_shifts_from_fluorite_A": {"tetragonal_along_a": 0.321, "polar_along_c": 0.145, "antipolar_along_c": 0.138}, "mean_stress_in_the_plane_GPa": 3.3}, "gap_eV": {"r²SCAN+rVV10": 3.87, "HSE06": 4.84}}}, "changes": {"from": "Hf0.5Zr0.5O2 with N on 3.12% of the anion sites and compensating vacancies on 1.56% of the O sites, as a (111) film at 0% biaxial strain", "the barrier to uniform reversal by the tetragonal structure, in meV per formula unit": {"r²SCAN+rVV10": -11.6, "r²SCAN": -15.4, "PBEsol": -12.0, "LDA": -7.7, "HSE06": -12.7, "methods_agree_on_the_sign": "yes"}, "the barrier to uniform reversal with the layers changing roles, in meV per formula unit": {"r²SCAN+rVV10": -20.5, "r²SCAN": -23.0, "PBEsol": -20.4, "LDA": -17.1, "HSE06": -21.7, "methods_agree_on_the_sign": "yes"}, "the barrier to uniform reversal across the cation planes, in meV per formula unit": {"r²SCAN+rVV10": 10.0, "r²SCAN": 9.1, "PBEsol": 9.3, "LDA": 12.3, "HSE06": 9.7, "methods_agree_on_the_sign": "yes"}, "the barrier on the lowest free path found, in meV per formula unit": {"r²SCAN+rVV10": -12.9, "r²SCAN": -16.1, "PBEsol": -13.2, "LDA": -8.0, "HSE06": -15.8, "methods_agree_on_the_sign": "yes"}, "the polarisation that reverses by the tetragonal structure, in μC/cm²": {"r²SCAN+rVV10": -5.2, "r²SCAN": -5.7, "PBEsol": -5.0, "LDA": -4.6, "methods_agree_on_the_sign": "yes"}, "the polarisation that reverses across the cation planes, in μC/cm²": {"r²SCAN+rVV10": 3.4, "r²SCAN": 3.7, "PBEsol": 3.2, "LDA": 2.7, "methods_agree_on_the_sign": "yes"}}, "r²SCAN+rVV10_structure_at_the_top_by_the_tetragonal_structure": {"cell_A": [[10.486, -0.059, -0.168], [-0.219, 10.226, -0.168], [-0.219, -0.059, 10.199]], "fractional_positions": {"Hf": "0.0108 0.0110 0.0154; 0.0065 0.0123 0.5065; 0.9965 0.2531 0.7637; 0.0090 0.5137 0.5058; 0.9931 0.7562 0.2647; 0.2519 0.2485 0.5075; 0.2592 0.7472 0.5060; 0.4903 0.2554 0.2648; 0.4973 0.2405 0.7600; 0.5127 0.5019 0.0076; 0.5004 0.5054 0.5157; 0.4925 0.7451 0.2644; 0.7538 0.0061 0.7668; 0.7621 0.2460 0.0108; 0.7452 0.2292 0.5175; 0.7583 0.7431 0.0071", "Zr": "0.9923 0.2625 0.2710; 0.0069 0.5066 0.0161; 0.9920 0.7518 0.7671; 0.2471 0.9905 0.2562; 0.2374 0.9975 0.7564; 0.2636 0.2385 0.9999; 0.2486 0.4958 0.2566; 0.2385 0.5033 0.7567; 0.2583 0.7374 0.0028; 0.5155 0.0061 0.0101; 0.4912 0.0184 0.5017; 0.4822 0.7334 0.7832; 0.7400 0.9904 0.2683; 0.7378 0.4891 0.2690; 0.7440 0.4974 0.7598; 0.7561 0.7366 0.5063", "O": "0.1638 0.1206 0.1300; 0.1014 0.1391 0.3880; 0.1458 0.1368 0.6373; 0.1074 0.1256 0.8836; 0.0896 0.3869 0.1567; 0.1524 0.3923 0.4068; 0.0762 0.3933 0.6524; 0.1632 0.3774 0.8988; 0.1567 0.6258 0.1355; 0.1055 0.6413 0.3862; 0.1476 0.6401 0.6353; 0.1019 0.6258 0.8845; 0.0869 0.8865 0.1551; 0.1565 0.8933 0.4093; 0.0794 0.8916 0.6522; 0.1563 0.8771 0.8962; 0.4111 0.1136 0.1349; 0.3512 0.1242 0.3827; 0.3867 0.1316 0.6264; 0.3617 0.1106 0.8778; 0.3369 0.3525 0.1554; 0.3996 0.3696 0.3998; 0.3348 0.3707 0.6500; 0.4203 0.3488 0.9089; 0.4074 0.6044 0.1442; 0.3539 0.6226 0.3870; 0.3921 0.6245 0.6296; 0.3376 0.8492 0.1589; 0.4013 0.8653 0.3976; 0.3584 0.8747 0.6505; 0.4050 0.8629 0.9114; 0.6664 0.1200 0.1329; 0.5980 0.1253 0.3760; 0.6129 0.1348 0.8904; 0.5892 0.3790 0.1535; 0.6487 0.3725 0.4064; 0.5818 0.3873 0.6567; 0.6673 0.3882 0.9079; 0.6582 0.6255 0.1362; 0.6022 0.6201 0.3853; 0.6417 0.6362 0.6374; 0.6125 0.6263 0.8892; 0.5878 0.8789 0.1533; 0.6475 0.8778 0.4153; 0.6506 0.8771 0.8814; 0.9131 0.1326 0.1340; 0.8511 0.1209 0.3900; 0.8985 0.1133 0.6394; 0.8626 0.1239 0.8892; 0.8423 0.3749 0.1502; 0.8979 0.3745 0.4029; 0.8278 0.3483 0.6613; 0.9129 0.3663 0.9026; 0.9067 0.6344 0.1288; 0.8582 0.6218 0.3818; 0.8954 0.6136 0.6352; 0.8558 0.6231 0.8846; 0.8378 0.8711 0.1496; 0.9009 0.8709 0.3994; 0.8196 0.8562 0.6570; 0.9061 0.8708 0.9032", "N": "0.3635 0.6117 0.8865; 0.6364 0.1021 0.6353"}}, "run_times": ["tighter r²SCAN+rVV10 relaxations of the phases in our DFT code, 6 runs (95 atoms): 57 to 95 s each on 8 vCPUs (AMD EPYC, AMD EPYC 9755).", "one route's r²SCAN+rVV10 relaxations and elastic bands in our DFT code, with starts and steps from PET-MAD, 4 runs (95 atoms): 858 to 1,892 s each on 8 vCPUs (AMD EPYC 9755).", "a search for paths with PET-MAD, and its r²SCAN+rVV10 saddles in our DFT code, 2 runs (95 atoms): 948 to 1,453 s each on 16 vCPUs (Intel Xeon 6975P-C).", "r²SCAN+rVV10 single points in our DFT code, with a search for lower electronic states and Bader charges (95 atoms): 2,051 s on 8 vCPUs (AMD EPYC 9755).", "the phases, bands and saddle relaxed again in r²SCAN, in our DFT code, with steps from PET-MAD (95 atoms): 1,987 s on 8 vCPUs (AMD EPYC 9755).", "tighter r²SCAN relaxations of the phases in our DFT code (95 atoms): 352 s on 8 vCPUs (AMD EPYC 9755).", "r²SCAN single points in our DFT code, with a search for lower electronic states (95 atoms): 1,368 s on 8 vCPUs (AMD EPYC 9755).", "the phases, bands and saddle relaxed again in PBEsol, in our DFT code, with steps from PET-MAD (95 atoms): 1,756 s on 8 vCPUs (AMD EPYC 9755).", "tighter PBEsol relaxations of the phases in our DFT code (95 atoms): 255 s on 8 vCPUs (AMD EPYC 9755).", "PBEsol single points in our DFT code, with a search for lower electronic states (95 atoms): 203 s on 8 vCPUs (AMD EPYC 9755).", "the phases, bands and saddle relaxed again in LDA, in our DFT code, with steps from PET-MAD (95 atoms): 1,928 s on 8 vCPUs (AMD EPYC 9755).", "tighter LDA relaxations of the phases in our DFT code (95 atoms): 254 s on 8 vCPUs (AMD EPYC 9755).", "LDA single points in our DFT code, with a search for lower electronic states (95 atoms): 235 s on 8 vCPUs (AMD EPYC 9755).", "HSE06 single points in our DFT code, with a search for lower electronic states (95 atoms): 77 s on one H100.", "r²SCAN+rVV10 single points in our DFT code, with a search for lower electronic states and Berry phases (95 atoms): 2,768 s on 8 vCPUs (AMD EPYC 9755).", "r²SCAN single points in our DFT code, with a search for lower electronic states and Berry phases (95 atoms): 2,712 s on 8 vCPUs (AMD EPYC 9755).", "PBEsol single points in our DFT code, with a search for lower electronic states and Berry phases (95 atoms): 809 s on 8 vCPUs (AMD EPYC 9755).", "LDA single points in our DFT code, with a search for lower electronic states and Berry phases (95 atoms): 812 s on 8 vCPUs (AMD EPYC 9755)."]}